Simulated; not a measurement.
{"formula": "Fe3Al4", "space_group": "I4/mmm", "property": "electric field gradients and quadrupole couplings", "method": {"name": "r²SCAN", "program": "dft", "known_error": "In our tests on 74 crystals, none a known magnet or with a U, 83 quadrupole couplings lay typically 10% from the measured ones, but small ones can be far off, and in four salts with nearly degenerate d orbitals Fe's Mössbauer splittings were mostly 1.6 to 3 times too large."}, "notes": ["The gradients are for atoms at rest. Vzz is the tensor's principal value of largest size. A coupling is the size of eQVzz/h, for the isotope's tabulated quadrupole moment Q (Stone, IAEA, INDC(NDS)-0833, 2021). A site's number counts its element's sites in the structure's order.", "The gradients are those of the magnetic state, whose order, uneven filling of the orbitals or slight distortion can give a site a gradient or an asymmetry that the structure's symmetry forbids. Where it makes a site's atoms differ, the largest is given. An NQR line leaves out the hyperfine field of that order, which would split it.", "The remaining notes are on the crystal's structure and ground state.", "r²SCAN puts the magnetic metals Cr, Fe and Co too low in energy beside many of their compounds, so one that has been made can seem unstable, most of all where that element is among its competing phases.", "r²SCAN can give a metal moments that are too large, or that the real one lacks, and can choose the wrong order."], "caution": "Some of these results are doubtful; see the notes after them.", "values": {"sites": {"Fe1": {"Vzz_1e21_V_per_m2": -3.3, "asymmetry": 0.0}, "Fe2": {"Vzz_1e21_V_per_m2": 0.63, "asymmetry": 0.0}, "Al1": {"Vzz_1e21_V_per_m2": -0.88, "asymmetry": 0.0, "Vzz_axis": "along c (towards a neighbouring Fe)", "isotope": "27Al", "quadrupole_coupling_size_MHz": 3.12, "highest_NQR_line_MHz": 0.936}, "Al2": {"Vzz_1e21_V_per_m2": -0.41, "asymmetry": 0.0, "Vzz_axis": "along c (towards a neighbouring Al)", "isotope": "27Al", "quadrupole_coupling_size_MHz": 1.44, "highest_NQR_line_MHz": 0.433}}}, "structure": {"cell": {"a": 3.006, "c": 19.705}, "sites": [["Fe", "2a", 0, 0, 0], ["Fe", "4e", 0, 0, 0.2826], ["Al", "4e", 0, 0, 0.1501], ["Al", "4e", 0, 0, 0.4345]], "relaxed_in": "r²SCAN", "starting_structure": "a calculated one from the Alexandria database"}, "ground_state": {"method": "r²SCAN", "program": "dft", "energy_above_hull_meV_per_atom": 55, "magnetic_order": "ferromagnetic", "kind_of_order_is_decided_in_this_method": false}, "notes_on_the_results": {"notes": ["By Löwdin's projections, Al1's p orbital along the axis of Vzz holds 0.88 electrons, and the two across it 0.77 each on average; Al2's p orbital along the axis of Vzz holds 0.79 electrons, and the two across it 0.75 each on average. These counts move charge from anions to cations, so they compare only between sites with like neighbours, and to about 0.03 electron. In our tests an imbalance of under 0.2 electron followed the gradient poorly.", "At Fe1 and Fe2, a coarser mesh of k-points may change the gradient by up to a quarter, or by 0.04 × 10²¹ V/m² where it is small.", "The remaining notes are on the crystal's structure and ground state.", "The crystal lies 55 meV per atom above another structure of this formula, one built by analogy with a form of Fe₃Ga₄, in space group C2/m.", "The magnetic order is undecided, since the lowest states are too close to rank with confidence."]}, "run_times": {"this_property": ["r²SCAN single point with electric field gradients, 2 runs (7 atoms, spin-polarised): 33 s (2,048 k-points) and 38 s (5,400 k-points) on 16 vCPUs (AMD EPYC).", "r²SCAN single point (7 atoms, 1,024 k-points, spin-polarised): 67 s on 4 vCPUs (AMD EPYC).", "Together these used 23 vCPU-minutes."]}}